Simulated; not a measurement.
{"formula": "La2Pd4InSi3", "space_group": "P-4m2", "property": "optical response and colour of a metal", "method": {"name": "r²SCAN", "program": "dft", "known_error": "In our tests on 21 metals, its reflectance near 633 nm missed the measured one by 4 percentage points in the median, but by 19 to 28 in copper, TiN and AuAl₂, and in an earlier test by 38 in VN."}, "notes": ["The spectrum is that of independent particles, without local fields or spin–orbit coupling. The free electrons' damping isn't calculated, but taken as 0.1 eV. The transitions between bands are smeared by 0.1 eV, and their lifetimes, which would smooth peaks and dips, are left out.", "A reflectance is a flat surface's at normal incidence, and the colour is that of its mirror reflection in daylight. They and ε are means over polarisations. The film is free-standing and has that mean ε, and the sunlight is AM1.5G. The sphere is far smaller than the wavelength, and a value for a range is a mean over photon energy. The dip is the lowest clear local minimum from 390 to 750 nm, and its place is only rough.", "r²SCAN misplaces the f levels of La, so the transitions from or to them are unreliable.", "The lowest plasmon is taken as the first energy at which ε₁ rises through zero with an ε₂ under 2, or under 5 if that zero is sharp. The strongest peak of energy loss can lie far higher. Over 8 eV ε₁ often grazes zero, so the plasmon can be many eV wide, and another zero could have counted. Its energy hasn't been tested against measurement."], "values": {"unscreened_plasma_energy_of_free_electrons_eV": 4.34, "least_unscreened_plasma_energy_over_polarisations_eV": 3.21, "polarisation_of_plasmon_and_onset": "across c", "lowest_plasmon_eV": 13.5, "interband_onset_eV": null, "reflectance_percent": {"450 nm": 42, "550 nm": 52, "633 nm": 53, "650 nm": 54}, "permittivity_at_633_nm": {"ε1": -2.7, "ε2": 13}, "dip_in_reflectance": {"wavelength_nm": 390, "reflectance_percent": 31}, "interband_ε2": {"0.5 eV": 86, "0.75 eV": 39, "1 eV": 23, "1.25 eV": 17, "1.5 eV": 15, "2 eV": 13, "3 eV": 6.4, "5 eV": 7.4}, "plasmonic_quality_−ε1/ε2_at_633_nm": 0.2, "colour_CIELAB": {"L*": 77, "a*": -3, "b*": 9, "C*": 10}, "sunlight_absorbed_by_an_opaque_piece_percent": 40, "daylight_through_a_10_nm_film_percent": 35, "width_of_hyperbolic_range_eV": 0.0, "absorption_of_a_small_sphere_in_water_um2_per_um3": {"400 to 700 nm": 26, "700 to 1350 nm": 7.1}, "mean_interband_ε2_from_800_to_2500_nm": 30}, "structure": {"cell": {"a": 4.325, "c": 10.356}, "sites": [["La", "2g", 0, 0.5, 0.2428], ["Pd", "1a", 0, 0, 0], ["Pd", "1b", 0.5, 0.5, 0], ["Pd", "2g", 0, 0.5, 0.6456], ["In", "1c", 0.5, 0.5, 0.5], ["Si", "1d", 0, 0, 0.5], ["Si", "2g", 0, 0.5, 0.8794]], "relaxed_in": "r²SCAN", "starting_structure": "a calculated one from the Alexandria database"}, "ground_state": {"method": "r²SCAN", "program": "dft", "energy_above_hull_meV_per_atom": 38, "magnetic_order": "none"}, "notes_on_the_results": {"notes": ["The free electrons' plasma energy is 4.34 eV (4.8 across c and 3.2 along c). The plasmon is given for light polarised across c, where the crystal conducts best. That polarisation's ε₁ first rises through zero at 3.08 eV, but with an ε₂ of 5.7 that is too damped to count as a plasmon. The lowest zero that is sharp, or has little loss, is the plasmon at 13.50 eV.", "Up to 8 eV, the mean ε₂ of the transitions between bands has a local peak of 9.6 at 4.2 eV. For light polarised across c, the ε₂ of the transitions between bands is already over 1 at 0.3 eV, the lowest energy that is looked at, so no onset is given. A clear window, in which it stays under 1 just above the plasmon, is looked for only where the plasmon lies under 5 eV.", "Between 0.5 and 5 eV, a small sphere of it in water absorbs with its most prominent peak at 3.00 eV, where its cross-section for each volume is 39 μm² per μm³ and ε is −0.99 + 5.9i for the polarisation that absorbs most. By 5 eV that cross-section has risen further, to 55. The sphere's plasmon needs ε₁ near −3.5 and a small ε₂.", "From 5.25 eV to 6.37 eV, ε₁ is negative for one polarisation and positive for another, and that is the widest of several such stretches. But to count as hyperbolic it has to be larger in size than ε₂ in both, and no such range is 0.05 eV wide. Within that stretch it comes nearest at 5.64 eV, where ε is 1.3 + 6.7i across c and −1.7 + 9.0i along c."]}, "run_times": {"this_property": ["r²SCAN single point with independent-particle optics (10 atoms, 294 k-points, 147-point k-mesh for the optics, 164 bands, k·p interpolation between the k-points): 95 s on 4 vCPUs (AMD EPYC)."]}}